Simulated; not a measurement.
{"series": "Permittivity and gap: perovskite SrMO₃ with 1 Sc for M and 1 interstitial H in 8 formula units, in the lowest arrangement found, stress-free", "what_changes": "M", "about": "These values are gathered from the members' own records, and the series may have further members that aren't given here. A pair of members is compared in the methods that have both. The methods disagree on it if two put it in opposite orders, each by more than any stated margin, and it's otherwise too close to tell if one is within that margin. Signs are counted likewise. A percentage is null where the mean size is within the margin. Agreement between methods doesn't show that they're right.", "quantities": [{"quantity": "1000 over the mean static permittivity", "methods_and_checks": [{"for": ["Hf", "Zr"], "about": "DFT in VASP at 0 K, in small ordered cells, from structures that the learned potential PET-MAD proposed. Each functional has its own relaxations. A ferroelectric cell's permittivity is that of one frozen domain. So a dopant or strain that makes it more polar can lower it here, and yet raise it at room temperature, by bringing the Curie point nearer. No such permittivity has a check against measurements. Of the checks against measurements that bear on such cells, r²SCAN+rVV10 passed 2 and missed 1, as the members' records say. It missed the check of changes with doping and alloying. A doped cell is one arrangement in one shape of cell, either of which can decide the sign of a change."}, {"for": ["Ti"], "about": "DFT in VASP at 0 K, in small ordered cells, from structures that the learned potential PET-MAD proposed. Each functional has its own relaxations. A ferroelectric cell's permittivity is that of one frozen domain. So a dopant or strain that makes it more polar can lower it here, and yet raise it at room temperature, by bringing the Curie point nearer. No such permittivity has a check against measurements. Of the checks against measurements that bear on such cells, r²SCAN+rVV10 passed 2 and missed 3, as the members' records say. It missed the check of changes with doping and alloying. A doped cell is one arrangement in one shape of cell, either of which can decide the sign of a change. Undoped SrTiO₃ is slightly ferroelectric here in r²SCAN+rVV10 and PBEsol, but not in the LDA, so a change that undoes this can raise its permittivity. The real crystal isn't polar even when cold, because of its ions' quantum motion, which is left out here."}], "agreement": {"margin": 0.5, "all methods": {"on_each_pair's_order": {"agree": 3, "disagree": 0}}}}, {"quantity": "the permittivity between fields of ±1 MV/cm along the most polarisable axis", "methods_and_checks": [{"for": ["Hf", "Zr"], "about": "DFT in VASP at 0 K, in small ordered cells, from structures that the learned potential PET-MAD proposed. Each functional has its own relaxations. For such cells it has no check against measurements. A doped cell is one arrangement in one shape of cell, either of which can decide the sign of a change."}, {"for": ["Ti"], "about": "DFT in VASP at 0 K, in small ordered cells, from structures that the learned potential PET-MAD proposed. Each functional has its own relaxations. Of the checks against measurements that bear on such cells, r²SCAN+rVV10 passed none and missed 1, as the members' records say. A doped cell is one arrangement in one shape of cell, either of which can decide the sign of a change."}], "agreement": {"margin": 3.7, "all methods": {"on_each_pair's_order": {"agree": 3, "disagree": 0}}}}, {"quantity": "the gap, in eV", "methods_and_checks": ["DFT in VASP at 0 K, in small ordered cells, from structures that the learned potential PET-MAD proposed. Each functional has its own relaxations, but for the hybrids and any G₀W₀, which are on the r²SCAN+rVV10 structures. Of the checks against measurements that bear on such cells, HSE06 passed 1 and missed none, as the members' records say. A doped cell is one arrangement in one shape of cell, either of which can decide the sign of a change."], "agreement": {"margin": 0.02, "all methods": {"on_each_pair's_order": {"agree": 3, "disagree": 0}}}}]}